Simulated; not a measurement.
{"material": "amorphous As₄₃Se₅₇", "family": "chalcogenide glasses", "design": {"Ge": 0, "As": 43, "Sb": 0, "Si": 0, "Ga": 0, "chalcogens": {"Se": 100}}, "nominal_atomic_percent": {"As": 43, "Se": 57.0}, "method": "A learned potential (a NEP fitted to r²SCAN-D3) cooled 16 melts of about 400 atoms from 1400 K at 0.5 K/ps in LAMMPS. The melts were cooled under 0.1 GPa, which was then released. The densities and neighbours are the potential's, at 300 K, over the 16 that stayed amorphous. The mean coordination counts an atom's neighbours, which lie within 1.18 times the sum of the covalent radii. The neighbours are counted in the same way. The rest are means over small cells, which the potential quenched faster. r²SCAN-D3 in the DFT code relaxed the atoms without spin, in a cell whose volume the potential had set, and HSE06 was run on the result. A gap lies between a cell's highest filled and lowest empty levels at Γ. The gap without tail states leaves about four orbitals per hundred atoms out of each band. The formation energy is from the elements' crystals, with no correction. The quench is many orders of magnitude faster than any real melt's, and the glass has no hydrogen or pores, so a deposited film may be denser or lighter. This composition may crystallise or unmix when it is really melted. In tests r²SCAN-D3 lowered the potential's resting cells by 20 to 75 meV/atom, so the potential's structures are approximate.", "check_against_measurements": {"summary": "This method's density was compared with 44 bulk chalcogenide glasses. It was 5% low on average and 12% low at worst, and a change between any two was off by 4.4% (root mean square). Between like glasses of one series it did no better than keeping the volume of an atom constant. The error follows the composition, for a reason that is unchecked. Ge–As–Se glasses with at most 25% Ge and at least 60% Se were 6 to 10% too light and GeS₂ 12%, while selenides with 33 to 40% Ge were within 2%, glasses with Ga within about 3%, and tellurides 0 to 5% too light. The number density is the same quantity over the known mean mass, so it has the same errors. No deposited film was compared, and nor was any gap, formation energy or coordination number.", "properties": {"density": {"bar": "met", "least_change_taken_as_resolved": "13%"}, "number density": {"bar": "met", "least_change_taken_as_resolved": "13%"}}}, "density_g_per_cm3": {"mean": 4.243, "standard_error": 0.011}, "atoms_per_nm3": {"mean": 33.086, "standard_error": 0.083}, "mean_coordination": {"mean": 2.439, "standard_error": 0.002}, "formation_energy_ev_per_atom": {"mean": -0.023, "standard_error": 0.004}, "r2scan_gap_ev": {"mean": 1.024, "standard_error": 0.103}, "r2scan_gap_without_tail_states_ev": {"mean": 1.639, "standard_error": 0.041}, "hse06_gap_ev": {"mean": 1.473, "standard_error": 0.117}, "hse06_gap_without_tail_states_ev": {"mean": 2.128, "standard_error": 0.047}, "each_glass_density_g_per_cm3": [4.246, 4.205, 4.241, 4.218, 4.324, 4.208, 4.25, 4.239, 4.261, 4.323, 4.258, 4.292, 4.174, 4.222, 4.237, 4.192], "neighbours": {"As": {"As": {"number": 0.409, "distance_angstrom": 2.53}, "Se": {"number": 2.598, "distance_angstrom": 2.431}}, "Se": {"As": {"number": 1.96, "distance_angstrom": 2.431}, "Se": {"number": 0.051, "distance_angstrom": 2.359}}}, "small_cells": {"asked": 6, "relaxed": 6, "with_hse06": 6, "whose_relaxation_ended_early": 0, "with_crystalline_order": 0}, "run_times": ["a learned potential's quench at 0.5 K/ps in LAMMPS, 4 melts to a run, 4 runs (400 atoms): 5,788 to 6,072 s each on 4 vCPUs (AMD EPYC).", "a learned potential's quench of 6 small cells in LAMMPS (79 atoms): 266 s on 4 vCPUs (AMD EPYC).", "r²SCAN-D3 relaxation, 6 runs (79 atoms): 131 to 376 s each on 16 vCPUs (AMD EPYC, Intel Xeon).", "r²SCAN-D3 single point, 6 runs (79 atoms): 8 to 22 s each on 16 vCPUs (AMD EPYC, Intel Xeon).", "HSE06 single point, 6 runs (79 atoms): 29 to 71 s each on 16 vCPUs (AMD EPYC, Intel Xeon)."]}